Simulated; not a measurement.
{"formula": "MgAgAu", "space_group": "Cmcm", "property": "Mössbauer parameters", "of": {"nucleus": "197Au"}, "method": {"name": "r²SCAN", "program": "dft", "known_error": "Those of linear gold(I) were 11 to 38% too small, and those of square-planar gold(III) up to 1.9 mm/s off, most of all where the measured one is near zero."}, "notes": ["Spin–orbit coupling is left out, which can move the gradients at and beside Au. In our tests it moved some heavy elements' by next to nothing, and Bi's in Bi₂Se₃ by over half.", "Where the asymmetry is near 1, the signs and Vzz's axis say little.", "The line was fitted to shifts from −1.47 to +2.45 mm/s, so one outside that range may be further off."], "structure": {"cell": {"a": 3.813, "b": 12.98, "c": 4.202}, "sites": [["Mg", "4c", 0, 0.0873, 0.25], ["Ag", "4c", 0, 0.7509, 0.25], ["Au", "4c", 0, 0.4209, 0.25]], "relaxed_in": "r²SCAN", "starting_structure": "a calculated one from the Alexandria database"}, "values": {"sites": {"Au": {"isomer_shift_mm_per_s": null, "quadrupole_splitting_mm_per_s": -1.34, "Vzz_1e21_V_per_m2": -11.1, "asymmetry": 0.97, "Vzz_axis": "along b"}}}, "ground_state": {"method": "r²SCAN", "program": "dft", "energy_above_hull_meV_per_atom": 35, "magnetic_order": "none"}, "notes_on_the_results": {"notes": ["The parameters are for atoms at rest. Velocities are for the γ ray of 77.3 keV. The splitting has the sign of eQVzz, for the ground level's tabulated quadrupole moment Q of +547 mb (Stone, IAEA, INDC(NDS)-0833, 2021).", "At Au the isomer shift comes out as +3.20 mm/s.", "By Löwdin's projections in the DFT code, Au's d orbitals hold 9.81 electrons, and dxy + dx²−y² − (dxz + dyz)/2 − dz² is +0.01, with z along the axis of Vzz. These counts move charge from anions to cations, so they compare only between sites with like neighbours, and to about 0.03 electron. A positive imbalance makes Vzz more positive, but uneven p orbitals, which aren't counted, often outweigh it.", "The isomer shift is against a source in Pt, from the density at the nucleus by a straight line that is fitted to the measured shifts of 12 sites. It misses those by nearly a fifth of their range, so the shift isn't given as a value."]}, "run_times": {"this_property": ["r²SCAN single point with electric field gradients (6 atoms, 3,822 k-points): 78 s on 4 vCPUs (Intel Xeon).", "r²SCAN single point with electric field gradients on a coarser k-mesh as a check (6 atoms, 1,920 k-points): 52 s on 4 vCPUs (Intel Xeon).", "r²SCAN single point (6 atoms, 900 k-points): 22 s on 4 vCPUs (AMD EPYC).", "Together these used 10 vCPU-minutes."]}}